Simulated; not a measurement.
{"formula": "PaNH2", "space_group": "Pmmn", "property": "spin–orbit splittings at the band edges", "method": {"name": "r²SCAN with spin–orbit coupling", "program": "dft", "known_error": "In our tests on 11 semiconductors with no atom heavier than tellurium, r²SCAN's split-off energies were typically 5% under the measured ones (in Carrier and Wei, arXiv:cond-mat/0403409), while its gaps are usually too narrow, and its spin splittings have had only one test against measurement (Sakano et al., arXiv:1205.3005)."}, "notes": ["The bands, and so the gap, were made self-consistent with spin–orbit coupling, with no atom moved.", "The crystal has an inversion, which with time reversal keeps every level twofold, so no band's spins are split.", "Coordinates of k are in the reciprocal axes of the conventional cell.", "The remaining notes are on the crystal's structure and ground state.", "Few compounds of Pa have been made, so a missing competing phase is likelier than usual.", "The ground state's two gaps alone don't show whether spin–orbit coupling has inverted the bands."], "caution": "The crystal's structure or ground state is in some doubt; see the notes after the results.", "values": {"r²SCAN_gap_without_the_coupling_eV": 0.4, "r²SCAN_gap_with_the_coupling_eV": 0.41, "valence_top_at": "near k = (0, 0, 0.19)", "conduction_bottom_at": "near k = (0.17, 0, 0.5)", "valence_spin_splitting_meV": 0, "valence_spin_splitting_coefficient_α_eV_Å": 0, "conduction_spin_splitting_meV": 0, "conduction_spin_splitting_coefficient_α_eV_Å": 0}, "structure": {"origin_choice": 2, "cell": {"a": 3.71, "b": 4.204, "c": 5.25}, "sites": [["Pa", "2a", 0.25, 0.25, 0.2228], ["N", "2b", 0.25, 0.75, 0.0381], ["H", "4e", 0.25, 0.5152, 0.5953]], "relaxed_in": "r²SCAN", "starting_structure": "a calculated one from the Alexandria database"}, "ground_state": {"method": "r²SCAN", "program": "dft", "energy_above_hull_meV_per_atom": 0, "magnetic_order": "none"}, "notes_on_the_results": {"notes": ["Without the coupling, neither edge is a threefold level that lies clear of the other bands, so no split-off energy is given.", "The remaining notes are on the crystal's structure and ground state.", "In r²SCAN, a gap as narrow as this crystal's is often half the real one, or less."]}, "run_times": {"this_property": ["r²SCAN+SOC single point with band energies (8 atoms, 180 k-points, with a search for the band edges over many further k-points): 5 s on 16 vCPUs (AMD EPYC)."]}}